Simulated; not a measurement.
{"material": "Rh(111) on ZnO(11−20) (wurtzite structure)", "family": "metal films on oxides and halides", "design": {"metal": "Rh(111)", "substrate": "ZnO(11-20)"}, "interface": "Rh(111) on ZnO(11−20) (wurtzite structure)", "metal_structure": "fcc", "model": "A clean film on a clean face, at 0 K. It is strained to a common cell with at least six of its atoms to a layer, and never to a smaller one or a multiple of that, even where the two lattices match, so it usually meets the face at many different sites. The work of adhesion is the work to part them, or twice the metal's surface energy if that is less. The contact angle follows from it by the Young–Dupré equation.", "method": "r²SCAN+rVV10 with PAW at 450 eV, in the DFT code. The learned potential PET-MAD searched for the face's reconstruction and the film's placing, and DFT relaxed the lowest that it found, with the ceramic's lower half held and the film's outer layers rigid. There is no dipole correction. Each material's crystal and surface energy, and an insulator's band edges, were calculated once beforehand, and aren't among this design's timed runs.", "check_against_measurements": {"summary": "The work of adhesion was compared with published wetting, mostly read at second hand (Harding 1970, Ogino 1973, Li 1992, Gladkikh 2015, and others). Nearly all is of liquid drops, whose works were divided by 0.78, the median ratio of the liquids' measured tensions to the calculated surface energies. On 46 pairs, changes were 0.73 J/m² off, against 0.84 for predicting none, but changes of substrate alone were no better than predicting none, and Fe, Co and Ni on silica came out about 1 J/m² too low. So the least change is supported only for a change of metal. A single contact angle, fitted to all pairs, does better, at 0.60. Pairs that reacted in the laboratory were left out, though some are allowed here, such as Ti on MgO. The angle was not scored, and the height and the barrier are unchecked. Three pairs that were found later, on Y₂O₃ and BaTiO₃, were missed by 0.4 to 0.6 J/m², and leave those figures nearly as they are. Only 16 of the listed crystals were compared, so the rest are unchecked, as are films of Sb, Bi and compounds.", "properties": {"work of adhesion": {"bar": "missed, with an error in a change of 0.73 J/m² where at most 0.45 was allowed, and 73% of signs right where 80% were needed", "least_change_taken_as_resolved": "0.8 J/m²"}}, "failed": {"a work of adhesion's change between two substrates": "an error in a change of 0.68 J/m², against a bar of 0.45 and 0.60 for predicting no change"}}, "warnings": ["A barrier below about 1 eV may be no barrier at all, since r²SCAN's Fermi level stops near its own conduction edge, which lies up to 0.8 eV below HSE06's."], "work_of_adhesion_J_per_m2": 1.73, "work_to_part_J_per_m2": 1.73, "work_to_part_before_sides_relax_J_per_m2": 2.34, "work_to_part_by_PET_MAD_J_per_m2": 1.26, "given_back_as_sides_relax_J_per_m2": {"film": 0.16, "ceramic": 0.45}, "contact_angle_degrees": 111, "metal_surface_energy_J_per_m2": 2.67, "ceramic_surface_energy_mean_of_both_faces_J_per_m2": 1.36, "first_layer_above_highest_ceramic_atom_angstrom": 2.08, "first_layer_to_nearest_ceramic_atom": {"Rh–Zn": {"least_angstrom": 2.43, "mean_angstrom": 2.69, "film_atoms": 14, "film_atoms_near_the_least": 10, "near_means_within_angstrom": 0.35}, "Rh–O": {"least_angstrom": 2.13, "mean_angstrom": 2.68, "film_atoms": 14, "film_atoms_near_the_least": 6, "near_means_within_angstrom": 0.35}}, "in_the_top_angstrom_of_a_cell_of_the_bare_face": "2 O and 2 Zn", "area_angstrom2": 87.1, "film_principal_strains": [0.0524, -0.049], "angle_as_laid_between_film_shortest_in_plane_bond_and_face_shortest_repeat_degrees": 0.0, "k_mesh": [5, 2, 1], "electron_barrier_with_HSE06_edges_eV": 0.36, "ceramic_HSE06_gap_on_its_mesh_eV": 2.56, "barrier_range_over_the_middle_atoms_eV": 0.17, "barrier_definition": "The bulk's HSE06 conduction edge, lined up on the electrostatic potential at the slab's middle atoms, less the slab's r²SCAN+rVV10 Fermi level. The range is the span of those atoms' line-ups. That span is between single sites of a thin, relaxed slab, and isn't the mean's error. In 173 test designs the innermost atoms alone moved the mean by at most about 0.25 eV.", "bulk_HSE06_and_r2SCAN_edges_seconds_on_16_CPUs": 14, "structure_relaxed_by_PET_MAD": {"cell_angstrom": [[0.0, 5.195, 0.0], [-16.758, 0.0, 0.0], [0.0, 0.0, 27.797]], "elements": ["Zn", "Zn", "Zn", "Zn", "Zn", "Zn", "O", "O", "O", "O", "O", "O", "Zn", "Zn", "Zn", "Zn", "Zn", "Zn", "O", "O", "O", "O", "O", "O", "Zn", "Zn", "Zn", "Zn", "Zn", "Zn", "O", "O", "O", "O", "O", "O", "Zn", "Zn", "Zn", "O", "O", "O", "Zn", "Zn", "Zn", "O", "O", "O", "Zn", "Zn", "Zn", "O", "O", "O", "Zn", "Zn", "Zn", "O", "O", "O", "Zn", "Zn", "Zn", "Zn", "Zn", "Zn", "O", "O", "O", "O", "O", "O", "Rh", "Rh", "Rh", "Rh", "Rh", "Rh", "Rh", "Rh", "Rh", "Rh", "Rh", "Rh", "Rh", "Rh", "Rh", "Rh", "Rh", "Rh", "Rh", "Rh", "Rh", "Rh", "Rh", "Rh", "Rh", "Rh", "Rh", "Rh", "Rh", "Rh", "Rh", "Rh", "Rh", "Rh", "Rh", "Rh", "Rh", "Rh", "Rh", "Rh", "Rh", "Rh", "Rh", "Rh", "Rh", "Rh", "Rh", "Rh", "Rh", "Rh", "Rh", "Rh", "Rh", "Rh", "Rh", "Rh"], "positions_angstrom": [[-3.511, 5.082, 5.737], [-9.097, 5.082, 5.737], [-14.683, 5.082, 5.737], [-2.074, 2.484, 5.732], [-7.66, 2.484, 5.732], [-13.246, 2.484, 5.732], [-3.763, 3.254, 5.5], [-9.349, 3.254, 5.5], [-14.935, 3.254, 5.5], [-1.825, 0.658, 5.5], [-7.411, 0.658, 5.5], [-12.997, 0.658, 5.5], [-0.907, 0.022, 7.08], [-6.493, 0.022, 7.08], [-12.079, 0.022, 7.08], [-4.68, 2.621, 7.082], [-10.267, 2.621, 7.082], [-15.853, 2.621, 7.082], [-0.948, 3.245, 7.118], [-6.534, 3.245, 7.118], [-12.12, 3.245, 7.118], [-4.639, 0.648, 7.119], [-10.225, 0.648, 7.119], [-15.811, 0.648, 7.119], [-3.724, 5.194, 8.748], [-9.31, 5.194, 8.748], [-14.896, 5.194, 8.748], [-1.862, 2.596, 8.748], [-7.448, 2.596, 8.748], [-13.034, 2.596, 8.748], [-3.724, 3.222, 8.748], [-9.31, 3.222, 8.748], [-14.896, 3.222, 8.748], [-1.862, 0.624, 8.748], [-7.448, 0.624, 8.748], [-13.034, 0.624, 8.748], [-0.951, 5.189, 10.348], [-6.512, 5.193, 10.351], [-12.08, 5.172, 10.316], [-0.935, 3.216, 10.373], [-6.521, 3.213, 10.393], [-12.075, 3.2, 10.364], [-4.648, 2.598, 10.368], [-10.206, 2.585, 10.361], [-15.838, 2.592, 10.334], [-4.644, 0.617, 10.396], [-10.228, 0.612, 10.377], [-15.845, 0.62, 10.364], [-3.784, 0.007, 12.073], [-9.32, -0.005, 12.004], [-14.894, 0.017, 11.971], [-3.683, 3.234, 11.986], [-9.272, 3.219, 12.003], [-14.868, 3.248, 11.926], [-1.842, 2.588, 11.992], [-7.385, 2.602, 12.063], [-13.034, 2.556, 11.944], [-1.898, 0.619, 11.982], [-7.481, 0.638, 11.966], [-13.032, 0.594, 11.932], [-0.905, 5.229, 13.512], [-6.674, 5.208, 13.59], [-12.167, 5.129, 13.516], [-4.44, 2.623, 13.653], [-10.22, 2.624, 13.566], [-15.714, 2.69, 13.558], [-0.85, 3.252, 13.542], [-6.346, 3.267, 13.594], [-12.178, 3.141, 13.596], [-4.799, 0.684, 13.614], [-10.352, 0.655, 13.526], [-15.795, 0.716, 13.552], [-5.516, 0.638, 15.773], [-5.818, 3.249, 15.714], [-8.12, 2.099, 15.772], [-10.43, 0.885, 15.652], [-8.066, 4.71, 15.8], [-10.382, 3.53, 15.906], [-12.798, 2.449, 15.534], [-15.2, 1.181, 15.604], [-12.865, 5.051, 15.895], [-15.13, 3.824, 15.828], [-17.652, 2.908, 15.618], [-3.145, 1.668, 15.828], [-17.637, 5.505, 15.953], [-3.241, 4.287, 15.729], [-4.077, 0.421, 17.982], [-4.158, 3.03, 17.886], [-6.513, 1.902, 17.919], [-8.924, 0.804, 17.933], [-6.479, 4.522, 17.93], [-8.875, 3.391, 17.999], [-11.305, 2.251, 17.932], [-13.742, 1.241, 17.849], [-11.296, 4.872, 17.983], [-13.681, 3.785, 18.009], [-16.087, 2.606, 17.895], [-18.487, 1.586, 18.005], [-16.041, 5.202, 17.979], [-18.491, 4.148, 17.96], [-2.553, 0.253, 20.11], [-2.553, 2.851, 20.11], [-4.947, 1.738, 20.11], [-7.341, 0.624, 20.11], [-4.947, 4.336, 20.11], [-7.341, 3.222, 20.11], [-9.735, 2.109, 20.11], [-12.129, 0.996, 20.11], [-9.735, 4.707, 20.11], [-12.129, 3.593, 20.11], [-14.523, 2.48, 20.11], [-16.917, 1.367, 20.11], [-14.523, 5.078, 20.11], [-16.917, 3.964, 20.11], [-5.745, 0.501, 22.297], [-5.745, 3.099, 22.297], [-8.139, 1.985, 22.297], [-10.533, 0.872, 22.297], [-8.139, 4.583, 22.297], [-10.533, 3.47, 22.297], [-12.927, 2.356, 22.297], [-15.321, 1.243, 22.297], [-12.927, 4.954, 22.297], [-15.321, 3.841, 22.297], [-17.715, 2.728, 22.297], [-3.351, 1.614, 22.297], [-17.715, 5.325, 22.297], [-3.351, 4.212, 22.297]]}, "structure_relaxed_by_DFT": {"cell_angstrom": [[0.0, 5.195, 0.0], [-16.758, 0.0, 0.0], [0.0, 0.0, 27.797]], "elements": ["Zn", "Zn", "Zn", "Zn", "Zn", "Zn", "O", "O", "O", "O", "O", "O", "Zn", "Zn", "Zn", "Zn", "Zn", "Zn", "O", "O", "O", "O", "O", "O", "Zn", "Zn", "Zn", "Zn", "Zn", "Zn", "O", "O", "O", "O", "O", "O", "Zn", "Zn", "Zn", "O", "O", "O", "Zn", "Zn", "Zn", "O", "O", "O", "Zn", "Zn", "Zn", "O", "O", "O", "Zn", "Zn", "Zn", "O", "O", "O", "Zn", "Zn", "Zn", "Zn", "Zn", "Zn", "O", "O", "O", "O", "O", "O", "Rh", "Rh", "Rh", "Rh", "Rh", "Rh", "Rh", "Rh", "Rh", "Rh", "Rh", "Rh", "Rh", "Rh", "Rh", "Rh", "Rh", "Rh", "Rh", "Rh", "Rh", "Rh", "Rh", "Rh", "Rh", "Rh", "Rh", "Rh", "Rh", "Rh", "Rh", "Rh", "Rh", "Rh", "Rh", "Rh", "Rh", "Rh", "Rh", "Rh", "Rh", "Rh", "Rh", "Rh", "Rh", "Rh", "Rh", "Rh", "Rh", "Rh", "Rh", "Rh", "Rh", "Rh", "Rh", "Rh"], "positions_angstrom": [[-3.511, 5.082, 5.737], [-9.097, 5.082, 5.737], [-14.683, 5.082, 5.737], [-2.074, 2.484, 5.732], [-7.66, 2.484, 5.732], [-13.246, 2.484, 5.732], [-3.763, 3.254, 5.5], [-9.349, 3.254, 5.5], [-14.935, 3.254, 5.5], [-1.825, 0.658, 5.5], [-7.411, 0.658, 5.5], [-12.997, 0.658, 5.5], [-0.907, 0.022, 7.08], [-6.493, 0.022, 7.08], [-12.079, 0.022, 7.08], [-4.68, 2.621, 7.082], [-10.267, 2.621, 7.082], [-15.853, 2.621, 7.082], [-0.948, 3.245, 7.118], [-6.534, 3.245, 7.118], [-12.12, 3.245, 7.118], [-4.639, 0.648, 7.119], [-10.225, 0.648, 7.119], [-15.811, 0.648, 7.119], [-3.724, 5.194, 8.748], [-9.31, 5.194, 8.748], [-14.896, 5.194, 8.748], [-1.862, 2.596, 8.748], [-7.448, 2.596, 8.748], [-13.034, 2.596, 8.748], [-3.724, 3.222, 8.748], [-9.31, 3.222, 8.748], [-14.896, 3.222, 8.748], [-1.862, 0.624, 8.748], [-7.448, 0.624, 8.748], [-13.034, 0.624, 8.748], [-0.953, 5.184, 10.348], [-6.509, 5.185, 10.348], [-12.082, 5.16, 10.316], [-0.929, 3.218, 10.354], [-6.518, 3.212, 10.375], [-12.069, 3.193, 10.351], [-4.651, 2.591, 10.366], [-10.204, 2.572, 10.36], [-15.837, 2.584, 10.336], [-4.648, 0.616, 10.381], [-10.234, 0.606, 10.359], [-15.849, 0.618, 10.351], [-3.795, 0.001, 12.067], [-9.324, -0.022, 11.99], [-14.895, 0.01, 11.966], [-3.674, 3.238, 11.953], [-9.259, 3.21, 11.974], [-14.851, 3.246, 11.897], [-1.837, 2.588, 11.98], [-7.376, 2.595, 12.055], [-13.027, 2.541, 11.939], [-1.919, 0.625, 11.948], [-7.493, 0.639, 11.93], [-13.04, 0.586, 11.906], [-0.916, 5.236, 13.474], [-6.711, 5.202, 13.565], [-12.183, 5.107, 13.496], [-4.41, 2.626, 13.631], [-10.206, 2.591, 13.535], [-15.707, 2.703, 13.531], [-0.83, 3.264, 13.492], [-6.305, 3.275, 13.535], [-12.153, 3.117, 13.573], [-4.834, 0.696, 13.573], [-10.374, 0.642, 13.475], [-15.808, 0.732, 13.516], [-5.505, 0.607, 15.702], [-5.827, 3.23, 15.663], [-8.127, 2.104, 15.729], [-10.423, 0.86, 15.614], [-8.059, 4.711, 15.757], [-10.372, 3.522, 15.841], [-12.808, 2.49, 15.544], [-15.227, 1.191, 15.585], [-12.902, 5.093, 15.849], [-15.14, 3.837, 15.772], [-17.673, 2.936, 15.597], [-3.16, 1.674, 15.774], [-17.668, 5.524, 15.89], [-3.256, 4.283, 15.686], [-4.093, 0.434, 17.924], [-4.14, 3.037, 17.849], [-6.508, 1.903, 17.867], [-8.919, 0.81, 17.894], [-6.483, 4.521, 17.882], [-8.886, 3.395, 17.944], [-11.302, 2.259, 17.879], [-13.729, 1.225, 17.844], [-11.294, 4.868, 17.913], [-13.676, 3.779, 17.939], [-16.078, 2.628, 17.849], [-18.483, 1.584, 17.958], [-16.055, 5.217, 17.914], [-18.48, 4.154, 17.91], [-2.559, 0.261, 20.05], [-2.559, 2.858, 20.05], [-4.953, 1.745, 20.05], [-7.347, 0.632, 20.05], [-4.953, 4.343, 20.05], [-7.347, 3.23, 20.05], [-9.741, 2.116, 20.05], [-12.135, 1.003, 20.05], [-9.741, 4.714, 20.05], [-12.135, 3.601, 20.05], [-14.529, 2.487, 20.05], [-16.923, 1.374, 20.05], [-14.529, 5.085, 20.05], [-16.923, 3.972, 20.05], [-5.751, 0.508, 22.237], [-5.751, 3.106, 22.237], [-8.145, 1.993, 22.237], [-10.539, 0.879, 22.237], [-8.145, 4.59, 22.237], [-10.539, 3.477, 22.237], [-12.933, 2.364, 22.237], [-15.327, 1.25, 22.237], [-12.933, 4.962, 22.237], [-15.327, 3.848, 22.237], [-17.721, 2.735, 22.237], [-3.357, 1.622, 22.237], [-17.721, 5.333, 22.237], [-3.357, 4.219, 22.237]]}, "run_times": ["search of a film's placings with PET-MAD (128 atoms): 79 s on 16 vCPUs (AMD EPYC).", "r²SCAN+rVV10 relaxation of a slab, 5 runs (56 to 128 atoms): 62 to 468 s each on 16 vCPUs (AMD EPYC, Intel Xeon).", "r²SCAN+rVV10 levels of a slab (128 atoms): 306 s on 16 vCPUs (Intel Xeon)."]}